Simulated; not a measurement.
{"formula": "La5CuPb3", "space_group": "P6_3/mcm", "property": "magnetic ground state among collinear orders", "method": {"name": "r²SCAN", "program": "dft", "known_error": "On metals with no moment on V to Ni or in an f shell in our tests, it told rightly whether a magnet has a net moment or is an antiferromagnet in 4 of 7, gave moments to 7 of 18 that have no magnetic order, and made weak magnets' moments several times too large. Its competing phases and elements may have used any of our builds. Put on one zero, their energies agreed within 0.13 meV per atom in nine of ten, but about one magnetic run in fifty ended in another state."}, "notes": ["The moments are spins alone, and a site's is that within a sphere whose radius is about 0.4 of its atom's shortest bond.", "A label such as La1 counts that element's sites, in the structure's order.", "The values with spin–orbit coupling rest on a further run, with no atom moved and the spins started along c. All the others leave it out.", "The polarisation is averaged over about 0.1 eV.", "r²SCAN can give a metal moments that are too large, or that the real one lacks, and can choose the wrong order."], "caution": "Some of these results are doubtful; see the notes after them.", "values": {"magnetic_order": "ferromagnetic", "kind_of_order_is_decided_in_this_method": true, "net_moment_μB_per_formula_unit": 1.87, "magnetisation_T": 0.075, "site_moments_μB": {"La1": 0.31, "La2": 0.1, "Cu": 0.05, "Pb": -0.05}, "spin_polarisation_at_fermi_level_percent": 64, "with_spin_orbit": {"sizes_of_spin_moments_μB": {"La": {"from": 0.1, "to": 0.3}}, "net_spin_moment_μB_per_formula_unit": 1.87}, "without_it_on_the_same_k_points": {"sizes_of_spin_moments_μB": {"La": {"from": 0.1, "to": 0.29}}, "net_spin_moment_μB_per_formula_unit": 1.84}, "list_of_orders": [{"order": "parallel spins", "energy_meV_per_magnetic_atom": 0}, {"order": "spins opposed in 1/3 of the La1–La1 pairs at 5.63 Å", "energy_meV_per_magnetic_atom": 14.5}, {"order": "no moments", "energy_meV_per_magnetic_atom": 29}]}, "structure": {"cell": {"a": 9.749, "c": 7.054}, "sites": [["La", "4d", "1/3", "2/3", 0], ["La", "6g", 0.2571, 0, 0.25], ["Cu", "2b", 0, 0, 0], ["Pb", "6g", 0.6148, 0, 0.25]], "relaxed_in": "r²SCAN", "starting_structure": "a calculated one from the Materials Project"}, "ground_state": {"method": "r²SCAN", "program": "dft", "energy_above_hull_meV_per_atom": 38}, "notes_on_the_results": {"notes": ["By their coarse meshes of k-points, the list's energies can be several meV off.", "This is the lowest state found from 13 collinear starts. The list's distances and energies, per magnetic atom, are from rougher runs with fewer k-points, on the structure relaxed from parallel spins. With the two compared states relaxed and with the full k-points, the best other state lies 11.0 meV per magnetic atom higher. The atoms that count as magnetic here are 2/5 of the La."]}}